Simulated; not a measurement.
{"formula": "C8H22MnSi2", "space_group": "P-1", "property": "magnetic ground state among collinear orders", "method": {"name": "r²SCAN+rVV10", "program": "dft", "known_error": "On insulators without a U in our tests, it told rightly whether a magnet has a net moment or is an antiferromagnet in 124 of 135, missed measured ordered moments by 0.4 μB on average, and gave an order to 9 of 22 that really have none. Its competing phases and elements may have used one too. Put on one zero, their energies agreed within 0.13 meV per atom in nine of ten, but about one magnetic run in fifty ended in another state."}, "notes": ["The moments are spins alone, and a site's is that within a sphere whose radius is about 0.4 of its atom's shortest bond.", "Without a U, the gap in r²SCAN+rVV10 of a compound with moments on an open d shell can be several times too narrow."], "caution": "Some of these results are doubtful; see the notes after them.", "values": {"magnetic_order": "antiferromagnetic", "kind_of_order_is_decided_in_this_method": true, "net_moment_μB_per_formula_unit": 0.0, "site_moments_μB": {"Mn": [3.9, -3.9]}, "list_of_orders": [{"order": "spins opposed in all of the Mn–Mn pairs at 2.87 Å, none at 9.94 Å and none at 10.59 Å", "energy_meV_per_magnetic_atom": -222}, {"order": "spins opposed in all of the Mn–Mn pairs at 2.87 Å, all at 9.94 Å and none at 10.59 Å", "energy_meV_per_magnetic_atom": -222}, {"order": "spins opposed in all of the Mn–Mn pairs at 2.87 Å, none at 9.94 Å and all at 10.59 Å", "energy_meV_per_magnetic_atom": -222}, {"order": "the ground state's order (spins opposed in all of the Mn–Mn pairs at 2.87 Å, all at 9.94 Å and all at 10.59 Å)", "energy_meV_per_magnetic_atom": -222}, {"order": "parallel spins", "energy_meV_per_magnetic_atom": 0}]}, "structure": {"cell": {"a": 5.555, "b": 10.14, "c": 10.914, "alpha": 106.69, "beta": 101.99, "gamma": 91.19}, "sites": [["Mn", "2i", 0.2487, 0.4788, 0.4992], ["Si", "2i", 0.0421, 0.2132, 0.2344], ["Si", "2i", 0.4356, 0.3197, 0.724], ["C", "2i", 0.0622, 0.6595, 0.6272], ["C", "2i", 0.1911, 0.2965, 0.1327], ["C", "2i", 0.2324, 0.1555, 0.6365], ["C", "2i", 0.231, 0.9032, 0.8784], ["C", "2i", 0.268, 0.101, 0.2984], ["C", "2i", 0.262, 0.442, 0.8302], ["C", "2i", 0.297, 0.7214, 0.1607], ["C", "2i", 0.4508, 0.6048, 0.3946], ["H", "2i", 0.0674, 0.1691, 0.5683], ["H", "2i", 0.0838, 0.3753, 0.1027], ["H", "2i", 0.0833, 0.4574, 0.7745], ["H", "2i", 0.1278, 0.7295, 0.578], ["H", "2i", 0.1712, 0.1156, 0.709], ["H", "2i", 0.1796, 0.97, 0.9655], ["H", "2i", 0.2314, 0.6292, 0.6834], ["H", "2i", 0.1944, 0.05, 0.36], ["H", "2i", 0.2096, 0.2178, 0.0433], ["H", "2i", 0.2277, 0.3992, 0.9068], ["H", "2i", 0.1925, 0.6262, 0.0946], ["H", "2i", 0.1698, 0.7843, 0.2116], ["H", "2i", 0.3069, 0.9694, 0.8299], ["H", "2i", 0.3326, 0.076, 0.5818], ["H", "2i", 0.3077, 0.0205, 0.2159], ["H", "2i", 0.286, 0.54, 0.3272], ["H", "2i", 0.3803, 0.8447, 0.9119], ["H", "2i", 0.3758, 0.344, 0.1855], ["H", "2i", 0.3647, 0.543, 0.879], ["H", "2i", 0.3799, 0.6956, 0.4552], ["H", "2i", 0.3624, 0.7771, 0.1], ["H", "2i", 0.4434, 0.1587, 0.3552]], "relaxed_in": "r²SCAN+rVV10", "starting_structure": "a measured one from the Crystallography Open Database"}, "ground_state": {"method": "r²SCAN+rVV10", "program": "dft", "energy_above_hull_meV_per_atom": 85}, "notes_on_the_results": {"notes": ["By their coarse meshes of k-points, the list's energies can be several meV off.", "Its volume ends 8% smaller than in the measured structure from which it began. The calculation leaves out thermal and zero-point expansion.", "Spins are opposed in all of the Mn–Mn pairs at 2.81 Å. The spins form alternating (100) layers, 2.7 Å apart.", "This is the lowest state found from 16 collinear starts. The list's distances and energies, per Mn, are from rougher runs with fewer k-points, on the structure relaxed from parallel spins. With the two compared states relaxed and with the full k-points, this state lies 248 meV per Mn below parallel spins. The list leaves out further states, from −115 up."]}}